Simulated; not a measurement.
{"material": "amorphous Ca₆₀Al₃₀Ga₁₀", "nominal_atomic_percent": {"Al": 30.0, "Ca": 60.0, "Ga": 10.0}, "how_its_cells_were_made": "The learned potential PET-MAD-S 1.6 cooled 6 melts of about 100 atoms (starting temperature 1400 to 1600 K) at 16 to 17 K/ps, with its pressure corrected to DFT's, to 45% of their starting temperature, and then to 300 K in a few ps. VASP, in r²SCAN at one k-point, without spin, then relaxed each glass's atoms and volume at 0 K. So fast a quench leaves more disorder than a real glass has, and the composition may really crystallise or unmix.", "cell": "Number 4 of 6. One cell's values scatter about the glass's.", "atoms_in_the_cell": {"Al": 30, "Ca": 60, "Ga": 10}, "structure": {"method": "A learned potential's quench, relaxed in r²SCAN by VASP.", "cubic_cell_side_angstrom": 14.424, "positions_angstrom": {"Al": [[2.35, 5.29, 9.3], [5.4, 13.82, 0.41], [2.85, 0.89, 10.44], [11.78, 7.05, 3.36], [2.59, 10.36, 12.9], [2.99, 3.99, 3.97], [5.44, 2.63, 5.27], [5.97, 7.98, 8.27], [11.48, 13.95, 5.26], [8.81, 8.31, 7.56], [3.75, 3.54, 10.83], [7.57, 9.84, 9.51], [14.05, 3.22, 7.65], [12.42, 12.27, 10.32], [12.26, 3.44, 12.64], [3.25, 12.41, 14.39], [0.51, 9.23, 5.81], [9.78, 12.38, 10.89], [8.69, 6.48, 13.65], [7.07, 7.29, 5.79], [7.63, 3.06, 3.95], [9.17, 12.57, 4.31], [8.63, 0.35, 11.06], [14.17, 5.09, 13.72], [6.43, 3.97, 10.14], [8.24, 2.17, 9.24], [9.59, 11.37, 1.63], [2.19, 2.74, 8.5], [1.8, 2.11, 2.48], [4.85, 6.17, 10.04]], "Ca": [[2.69, 1.4, 5.73], [5.11, 8.96, 11.51], [2.75, 1.1, 13.77], [13.95, 1.49, 4.55], [3.38, 10.57, 5.31], [13.78, 6.42, 9.11], [9.03, 5.88, 3.71], [12.32, 10.28, 3.45], [11.59, 6.53, 12.07], [3.16, 12.86, 8.22], [8.28, 4.63, 7.21], [2.19, 6.7, 12.07], [14.31, 7.88, 1.0], [14.35, 0.29, 8.52], [2.63, 7.33, 3.82], [3.46, 9.56, 1.36], [8.28, 13.29, 13.64], [8.97, 9.3, 4.08], [13.75, 1.93, 0.53], [5.59, 5.53, 3.61], [8.78, 1.09, 6.12], [5.86, 13.87, 5.15], [5.7, 5.33, 12.95], [6.77, 10.49, 6.38], [10.74, 9.44, 10.0], [0.89, 13.0, 11.72], [1.34, 5.42, 6.27], [10.33, 11.54, 7.14], [5.25, 1.65, 8.38], [4.65, 4.99, 7.15], [10.76, 0.12, 8.79], [10.72, 2.53, 3.52], [11.9, 8.31, 6.42], [9.15, 3.4, 12.13], [8.25, 9.9, 12.72], [4.96, 2.07, 2.22], [11.57, 11.38, 13.39], [6.5, 11.52, 2.42], [14.35, 10.72, 8.46], [11.3, 4.98, 0.81], [4.65, 12.64, 11.57], [11.31, 3.6, 9.32], [5.95, 1.6, 12.21], [11.62, 13.69, 2.04], [0.55, 3.22, 11.16], [8.05, 6.72, 10.44], [12.0, 4.94, 5.97], [10.54, 8.45, 0.8], [2.68, 4.69, 0.74], [0.38, 11.68, 0.79], [11.71, 0.42, 12.27], [6.68, 8.12, 1.0], [14.29, 4.73, 2.88], [8.18, 0.37, 2.24], [7.94, 3.79, 0.93], [14.24, 9.49, 11.74], [7.2, 13.0, 8.96], [0.04, 12.38, 5.24], [2.74, 8.26, 8.31], [2.81, 13.5, 2.78]], "Ga": [[4.56, 7.79, 6.0], [10.55, 1.92, 0.42], [10.65, 6.54, 8.63], [5.7, 8.78, 3.85], [5.51, 10.96, 13.96], [11.79, 1.95, 6.55], [1.0, 9.98, 3.28], [5.01, 10.6, 8.82], [14.09, 7.35, 4.32], [2.54, 10.5, 10.32]]}}, "density": {"method": "The volume that VASP's r²SCAN gave after the learned potential's quench.", "known_error": "Against 31 measured amorphous metals it was 3% high on average, and its root-mean-square error in a change was 9%.", "g_per_cm3": 2.16}, "resistivity": {"method": "Calculated by the Kubo–Greenwood formula, in r²SCAN without spin, by our plane-wave PAW DFT code, at 500 eV on a shifted 3×3×3 mesh. The formula's delta function is broadened to a half-width of 0.1 eV at 1/e of its height. The conductivity is averaged over the axes. The structure is VASP's relaxed one, with no thermal motion, so the temperature enters only by the Fermi function. Spin–orbit coupling, localisation beyond the cell, and a real sample's impurities, voids and surfaces are left out.", "known_error": "It narrowly missed our bar on 93 measured amorphous metals with under 40% of Mn, Fe and Co. It was about 10% low on average, and the root-mean-square error of the logarithm was 26% (32% among films), against 53% for one constant. By a split made afterwards, the 71 that are based on transition metals give 21% against 28%, with 83% of clearly different pairs in the right order, where our bar is 85%. All ten that measure over 300 µΩ cm came out at 0.4 to 0.7 of that. Only one of the 93 held nitrogen, and none was a boride or phosphide of an early transition metal.", "cautions": ["Some of these results are doubtful; see the notes after them."], "at_300_k_microohm_cm": 299.0, "at_other_broadenings_microohm_cm": {"0.05 eV": 308.0, "0.2 eV": 286.0, "0.4 eV": 251.0}, "notes_on_the_results": {"cautions": ["In this cell, the program found no broadening at which the conductivity is level at 300 K.", "The ten checked alloys that were calculated at over 200 µΩ cm came out at 0.5 to 1.4 of their measured values, and mostly too low."]}}, "density_of_states": {"method": "Our sums over the same levels, in r²SCAN without spin, by our plane-wave PAW DFT code, each broadened by exp(−x²/s²) with s = 0.15 eV, and counting both spins.", "known_error": "It wasn't checked against measurements. A measured Sommerfeld coefficient is larger than the bare one, by the electrons' coupling to vibrations and spins.", "at_the_fermi_level_per_ev_and_atom": 0.57}, "run_times": ["r²SCAN ground state and Kubo–Greenwood sums in our DFT code (100 atoms): 364 s on 16 vCPUs (AMD EPYC)."]}